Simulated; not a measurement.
{"series": "Displacing N, bonded to 4 B, in BN (zinc blende structure)", "what_changes": "the kick's direction (indexed in cubic axes)", "about": "These values are gathered from the members' own records, and the series may have further members that aren't given here. A pair of members is compared in the methods that have both. The methods disagree on it if two put it in opposite orders, each by more than any stated margin, and it's otherwise too close to tell if one is within that margin. Signs are counted likewise. A percentage is null where the mean size is within the margin. Agreement between methods doesn't show that they're right.", "quantities": [{"quantity": "the threshold displacement energy for any lasting damage, in eV", "methods_and_checks": ["Molecular dynamics in r²SCAN, in VASP, from rest, in cells of about 140 to 200 atoms. The damage may be among any of the crystal's elements, and not only the struck one. In tetrahedral semiconductors this method passed its check against measurements. It sets r²SCAN's least threshold for a vacancy and an interstitial, over 10 to 16 directions, against one study's least threshold for each atom, as measured by irradiation with electrons: Si in Si, 10.4 against 12.9 eV (−19%, Loferski and Rappaport, Phys. Rev. 111, 432 (1958)); Ge in Ge, 9.52 against 14.5 eV (−34%, Loferski and Rappaport, Phys. Rev. 111, 432 (1958)); C in diamond, 31.1 against 35 eV (−11%, Phys. Rev. B 14, 3690 (1976)); C in SiC (3C), 18 against 21 eV (−14%, Limoge, C. R. Physique 9, 370 (2008)); As in GaAs, 10.4 against 10 eV (+4%, Barry et al., IEEE Trans. Nucl. Sci. 37, 1726 (1990)); P in InP, 10.4 against 8 eV (+30%, Massarani and Bourgoin, Phys. Rev. B 34, 2470 (1986)); Ga in GaN, 23.7 against 19 eV (+25%, IEEE Trans. Nucl. Sci. (2002)). The median error is 19%, against a pass mark of 25%. Of the 13 pairs whose measured values differ by a factor of 1.5 or more, 11 are in the right order, against a mark of 80%, and the error in their log ratios is 32% of those ratios' size, against a mark of 50%. Our rule for an empty site was changed after InP's first results had been seen. That is 7 of the 14 atoms that were planned, and the rest were left out for their cost and their little use in chips. Indium in InP wasn't among them, as its two measurements disagree (3 to 4 eV, and 6.7), but our 10.4 eV is at least 55% over both, and with 6.7 the pairs' order would just miss its mark. Our damage may be among any element and has to last only a picosecond or less, whereas a measurement is put down to one element, and sees only defects that last far longer."], "members": [{"member": "about 3° off [1 0 0], 52° from pointing at a bonded neighbour", "r²SCAN": 28.4}, {"member": "about 3° off [1 1 1], 68° from pointing at a bonded neighbour", "r²SCAN": 31.1}, {"member": "about 3° off [−1 −1 −1], 3° from pointing at a bonded neighbour", "note": "The site that is emptied is one of B.", "r²SCAN": 93.0}, {"member": "about 3° off [1 1 0], 33° from pointing at a bonded neighbour", "r²SCAN": 28.4}, {"member": "random direction 1, along [−0.2 −1 −0.57], 29° from pointing at a bonded neighbour", "r²SCAN": 34.2, "PBEsol": 31.1}, {"member": "random direction 2, along [−0.08 −1 −0.75], 33° from pointing at a bonded neighbour", "r²SCAN": 31.1}, {"member": "random direction 3, along [0.32 −0.48 1], 26° from pointing at a bonded neighbour", "r²SCAN": 53.8}, {"member": "random direction 4, along [1 0.08 0.09], 55° from pointing at a bonded neighbour", "r²SCAN": 28.4}, {"member": "random direction 5, along [0.75 0.4 1], 54° from pointing at a bonded neighbour", "r²SCAN": 31.1, "PBEsol": 28.4}, {"member": "random direction 6, along [0.17 −1 0.01], 48° from pointing at a bonded neighbour", "r²SCAN": 28.4}], "agreement": {"margin": 1.0, "PBEsol against r²SCAN": {"on_each_member's_sign": {"agree": 2, "disagree": 0}, "on_each_pair's_order": {"agree": 1, "disagree": 0}, "mean_difference": -2.9, "mean_absolute_difference_as_percent_of_the_mean_size": 8.9, "mean_absolute_difference_in_changes_between_members_as_percent_of_their_mean_size": 12.9}}}, {"quantity": "the threshold displacement energy for a vacancy and an interstitial, in eV", "methods_and_checks": ["Molecular dynamics in r²SCAN, in VASP, from rest, in cells of about 140 to 200 atoms. The damage may be among any of the crystal's elements, and not only the struck one. In tetrahedral semiconductors this method passed its check against measurements. It sets r²SCAN's least threshold for a vacancy and an interstitial, over 10 to 16 directions, against one study's least threshold for each atom, as measured by irradiation with electrons: Si in Si, 10.4 against 12.9 eV (−19%, Loferski and Rappaport, Phys. Rev. 111, 432 (1958)); Ge in Ge, 9.52 against 14.5 eV (−34%, Loferski and Rappaport, Phys. Rev. 111, 432 (1958)); C in diamond, 31.1 against 35 eV (−11%, Phys. Rev. B 14, 3690 (1976)); C in SiC (3C), 18 against 21 eV (−14%, Limoge, C. R. Physique 9, 370 (2008)); As in GaAs, 10.4 against 10 eV (+4%, Barry et al., IEEE Trans. Nucl. Sci. 37, 1726 (1990)); P in InP, 10.4 against 8 eV (+30%, Massarani and Bourgoin, Phys. Rev. B 34, 2470 (1986)); Ga in GaN, 23.7 against 19 eV (+25%, IEEE Trans. Nucl. Sci. (2002)). The median error is 19%, against a pass mark of 25%. Of the 13 pairs whose measured values differ by a factor of 1.5 or more, 11 are in the right order, against a mark of 80%, and the error in their log ratios is 32% of those ratios' size, against a mark of 50%. Our rule for an empty site was changed after InP's first results had been seen. That is 7 of the 14 atoms that were planned, and the rest were left out for their cost and their little use in chips. Indium in InP wasn't among them, as its two measurements disagree (3 to 4 eV, and 6.7), but our 10.4 eV is at least 55% over both, and with 6.7 the pairs' order would just miss its mark. Our damage may be among any element and has to last only a picosecond or less, whereas a measurement is put down to one element, and sees only defects that last far longer."], "members": [{"member": "about 3° off [1 0 0], 52° from pointing at a bonded neighbour", "r²SCAN": 28.4}, {"member": "about 3° off [1 1 1], 68° from pointing at a bonded neighbour", "r²SCAN": 31.1}, {"member": "about 3° off [−1 −1 −1], 3° from pointing at a bonded neighbour", "note": "The site that is emptied is one of B.", "r²SCAN": 93.0}, {"member": "about 3° off [1 1 0], 33° from pointing at a bonded neighbour", "r²SCAN": 28.4}, {"member": "random direction 1, along [−0.2 −1 −0.57], 29° from pointing at a bonded neighbour", "r²SCAN": 34.2}, {"member": "random direction 2, along [−0.08 −1 −0.75], 33° from pointing at a bonded neighbour", "r²SCAN": 31.1}, {"member": "random direction 3, along [0.32 −0.48 1], 26° from pointing at a bonded neighbour", "r²SCAN": 53.8}, {"member": "random direction 4, along [1 0.08 0.09], 55° from pointing at a bonded neighbour", "r²SCAN": 28.4}, {"member": "random direction 5, along [0.75 0.4 1], 54° from pointing at a bonded neighbour", "r²SCAN": 31.1}, {"member": "random direction 6, along [0.17 −1 0.01], 48° from pointing at a bonded neighbour", "r²SCAN": 28.4}]}, {"quantity": "the energy stored in the relaxed damage that the weakest damaging kick leaves, in eV", "methods_and_checks": ["Single points in VASP, without spin, on the damage that r²SCAN's molecular dynamics left, relaxed in r²SCAN. The members' damage may be of different kinds. These energies haven't been checked against measurements."], "members": [{"member": "about 3° off [1 0 0], 52° from pointing at a bonded neighbour", "r²SCAN": 15.45, "PBEsol": 14.84, "RPBE": 15.26, "HSE06": 15.38}, {"member": "about 3° off [1 1 1], 68° from pointing at a bonded neighbour", "r²SCAN": 14.58, "PBEsol": 13.91, "RPBE": 14.33, "HSE06": 14.46}, {"member": "about 3° off [−1 −1 −1], 3° from pointing at a bonded neighbour", "note": "The site that is emptied is one of B.", "r²SCAN": 20.23, "PBEsol": 19.33, "RPBE": 19.53, "HSE06": 21.33}, {"member": "about 3° off [1 1 0], 33° from pointing at a bonded neighbour", "r²SCAN": 14.58, "PBEsol": 13.91, "RPBE": 14.32, "HSE06": 14.46}, {"member": "random direction 1, along [−0.2 −1 −0.57], 29° from pointing at a bonded neighbour", "r²SCAN": 14.61, "PBEsol": 13.94, "RPBE": 14.35, "HSE06": 14.49}, {"member": "random direction 2, along [−0.08 −1 −0.75], 33° from pointing at a bonded neighbour", "r²SCAN": 14.61, "PBEsol": 13.94, "RPBE": 14.35, "HSE06": 14.49}, {"member": "random direction 3, along [0.32 −0.48 1], 26° from pointing at a bonded neighbour", "r²SCAN": 15.37, "PBEsol": 14.76, "RPBE": 15.19, "HSE06": 15.31}, {"member": "random direction 4, along [1 0.08 0.09], 55° from pointing at a bonded neighbour", "r²SCAN": 15.45, "PBEsol": 14.84, "RPBE": 15.26, "HSE06": 15.38}, {"member": "random direction 5, along [0.75 0.4 1], 54° from pointing at a bonded neighbour", "r²SCAN": 14.64, "PBEsol": 13.97, "RPBE": 14.39, "HSE06": 14.52}, {"member": "random direction 6, along [0.17 −1 0.01], 48° from pointing at a bonded neighbour", "r²SCAN": 15.42, "PBEsol": 14.82, "RPBE": 15.24, "HSE06": 15.37}], "agreement": {"margin": 0.2, "all methods": {"on_each_member's_sign": {"agree": 10, "disagree": 0}, "on_each_pair's_order": {"agree": 29, "disagree": 0, "too_close_to_tell": 16}}, "PBEsol against r²SCAN": {"on_each_member's_sign": {"agree": 10, "disagree": 0}, "on_each_pair's_order": {"agree": 29, "disagree": 0, "too_close_to_tell": 16}, "mean_difference": -0.668, "mean_absolute_difference_as_percent_of_the_mean_size": 4.3, "mean_absolute_difference_in_changes_between_members_as_percent_of_their_mean_size": 5.6}, "RPBE against r²SCAN": {"on_each_member's_sign": {"agree": 10, "disagree": 0}, "on_each_pair's_order": {"agree": 29, "disagree": 0, "too_close_to_tell": 16}, "mean_difference": -0.272, "mean_absolute_difference_as_percent_of_the_mean_size": 1.8, "mean_absolute_difference_in_changes_between_members_as_percent_of_their_mean_size": 9.0}, "HSE06 against r²SCAN": {"on_each_member's_sign": {"agree": 10, "disagree": 0}, "on_each_pair's_order": {"agree": 29, "disagree": 0, "too_close_to_tell": 16}, "mean_difference": 0.025, "mean_absolute_difference_as_percent_of_the_mean_size": 1.3, "mean_absolute_difference_in_changes_between_members_as_percent_of_their_mean_size": 18.6}}}]}